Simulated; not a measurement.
{"formula": "Y6Si2Te3Se", "space_group": "C2/m", "property": "electric field gradients and quadrupole couplings", "method": {"name": "r²SCAN+rVV10", "program": "dft", "known_error": "In our tests on 74 crystals, 83 quadrupole couplings of various elements lay typically 10% from the measured ones, and within 25% four times in five, though small ones can be far off."}, "notes": ["The gradients are for atoms at rest. Vzz is the tensor's principal value of largest size. A site's number counts its element's sites in the structure's order.", "Spin–orbit coupling is left out, which can move the gradients at and beside Te. In our tests it moved some heavy elements' by next to nothing, and Bi's in Bi₂Se₃ by over half."], "caution": "Some of these results are doubtful; see the notes after them.", "values": {"sites": {"Y1": {"Vzz_1e21_V_per_m2": 5.3, "asymmetry": 0.15}, "Y2": {"Vzz_1e21_V_per_m2": 1.04, "asymmetry": 0.57}, "Y3": {"Vzz_1e21_V_per_m2": -5.16, "asymmetry": 0.01}, "Si": {"Vzz_1e21_V_per_m2": 0.24, "asymmetry": 0.14}, "Te1": {"Vzz_1e21_V_per_m2": 2.94, "asymmetry": 0.21}, "Te2": {"Vzz_1e21_V_per_m2": 2.32, "asymmetry": 0.03}, "Se": {"Vzz_1e21_V_per_m2": -1.23, "asymmetry": 0.77, "Vzz_axis": "towards a neighbouring Y"}}}, "structure": {"cell": {"a": 18.576, "b": 4.195, "c": 8.553, "beta": 104.64}, "sites": [["Y", "4i", 0.1649, 0, 0.6082], ["Y", "4i", 0.1737, 0, 0.0661], ["Y", "4i", 0.4884, 0, 0.2563], ["Si", "4i", 0.3334, 0, 0.1676], ["Te", "2a", 0, 0, 0], ["Te", "4i", 0.337, 0, 0.6651], ["Se", "2c", 0, 0, 0.5]], "relaxed_in": "r²SCAN+rVV10", "starting_structure": "a calculated one from the Alexandria database"}, "ground_state": {"method": "r²SCAN+rVV10", "program": "dft", "energy_above_hull_meV_per_atom": 11, "magnetic_order": "none"}, "notes_on_the_results": {"notes": ["At Se, a coarser mesh of k-points changes the gradient by 8%.", "By Löwdin's projections, Se's p orbital along the axis of Vzz holds 1.58 electrons, and the two across it 1.57 each on average. These counts move charge from anions to cations, so they compare only between sites with like neighbours, and to about 0.03 electron. In our tests an imbalance of under 0.2 electron followed the gradient poorly.", "At Y1, Y2, Y3, Si, Te1 and Te2, a coarser mesh of k-points may change the gradient by up to a quarter, or by 0.04 × 10²¹ V/m² where it is small."]}, "run_times": {"this_property": ["r²SCAN+rVV10 single point with electric field gradients, 2 runs (12 atoms): 15 s (288 k-points) and 28 s (600 k-points) on 16 vCPUs (AMD EPYC).", "r²SCAN+rVV10 single point (12 atoms, 288 k-points): 18 s on 16 vCPUs (AMD EPYC).", "Together these used 16 vCPU-minutes."]}}